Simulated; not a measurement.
{"formula": "SnS", "space_group": "Fddd", "property": "orbital make-up of the electronic states", "method": {"name": "r²SCAN+rVV10, with Löwdin's projections of the states", "program": "our DFT code", "known_error": "In our tests on 61 crystals, our DFT code and VASP agreed within 0.05 eV on a centre and 1 point on a share nine times in ten, but another choice of orbitals often changes a share by 10 to 60% of itself, and typically moves a centre by 0.1 eV, or by 0.3 for an early metal's d and 0.7 for a metal's p."}, "notes": ["Our DFT code projects the states on free atoms' orbitals, made orthogonal by Löwdin's method, and our own script averages over energy, so counts and shares are approximate.", "A shell's centre is the mean energy of the middle 80% of its filled states, over all its element's atoms, and its marks are the means around their 10% and 90% points. Its count includes its share of the bonds, so a formally empty shell has one too.", "Energies are from the valence-band top, and states are counted down to −17 eV. A shell may have gaps between its marks, so its centre is a mean and needn't be a level. Weight in a distant band can pull a mark far out, and the centre too.", "The shares of the highest filled and the lowest empty state are means over any states that are degenerate with them. Those within 0.3 eV can differ, since a flatter band nearby can outweigh that state.", "The rest of the states lies in shells that aren't named, such as most elements' outer s, or in no orbital, as between the atoms.", "These states are calculated without spin–orbit coupling, which would split Sn 5p."], "caution": "The crystal's structure or ground state is in some doubt; see the notes after the results.", "values": {"filled_shells": {"Sn 5s": {"electrons_per_atom": 1.8, "centre_eV": -6.2, "lower_mark_eV": -9.8, "upper_mark_eV": -1.4}, "Sn 5p": {"electrons_per_atom": 1.7, "centre_eV": null, "lower_mark_eV": null, "upper_mark_eV": -1.7}, "S 3p": {"electrons_per_atom": 4.6, "centre_eV": -3.74, "lower_mark_eV": -7.1, "upper_mark_eV": -1.6}}, "shares_within_0.3_eV_of_the_valence_band_top_percent": {"S 3p": 53, "Sn 5s": 35, "Sn 5p": 9, "the rest": 3}, "shares_within_0.3_eV_of_the_conduction_band_bottom_percent": {"Sn 5p": 72, "S 3p": 6, "Sn 5s": 5, "the rest": 16}, "shares_of_the_highest_filled_state_percent": {"S 3p": 57, "Sn 5s": 39, "Sn 5p": 2, "the rest": 2}, "shares_of_the_lowest_empty_state_percent": {"Sn 5p": 72, "S 3p": 7, "the rest": 21}}, "structure": {"origin_choice": 2, "cell": {"a": 7.451, "b": 9.211, "c": 11.519}, "sites": [["Sn", "16e", 0.3801, 0.125, 0.125], ["S", "16f", 0.125, 0.3253, 0.125]], "relaxed_in": "r²SCAN+rVV10", "starting_structure": "a calculated one from the Alexandria database"}, "ground_state": {"method": "r²SCAN+rVV10", "program": "our DFT code", "energy_above_hull_meV_per_atom": 62, "magnetic_order": "none"}, "notes_on_the_results": {"notes": ["Part of Sn 5p lies far down, among the s bands, which pull its lower mark down to −13.7 eV, and can pull its centre too, which comes out at −5.05 eV, so neither is given as a value.", "The remaining notes are on the crystal's structure and ground state.", "The crystal lies 62 meV per atom above another structure of this formula, a measured one (COD 8104281) in space group Pnma.", "In r²SCAN+rVV10, a gap as narrow as this crystal's is often half the real one, or less."]}, "run_times": {"this_property": ["Our DFT code, r²SCAN+rVV10 single point with density of states (8 atoms, 6×6×6 k-mesh, 11×11×11 k-mesh for the density of states): 13 s on 16 vCPUs (AMD EPYC)."]}}